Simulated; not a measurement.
{"material": "amorphous SiO₂/largely crystalline HfO₂ with an oxide layer of 50% Sn and 50% Te", "family": "dipole layers between amorphous silica and largely crystalline hafnia", "design": {"dopant": "Sn", "codopant": "Te", "share": 50}, "added_cations_1e14_per_cm2": {"Sn": 3.63, "Te": 3.63}, "method": "Learned potentials made this structure. NEP89 quenched the two films, and PET-MAD relaxed them, and then, with every mass set to 25 u, melted the middle of the stack at 5000 K, held it at 3200 K for 4.5 ps, cooled it to 1400 K in 9 ps and then to 100 K, and relaxed it. r²SCAN at 500 eV (PAW, Γ point, dipole correction) then relaxed it for up to 12 steps, towards 0.12 eV/Å. Atoms tagged 0 stayed where the potentials put them, and those tagged 2 moved as one body. The undoped stacks' and crystalline oxides' values were calculated beforehand in the DFT code, with the same PAW files. A threshold shift is the vacuum step of a blank, which is the same stack with a layer of HfO₂, less this stack's.", "check_against_measurements": "This method missed its check: for six elements, differences between mean shifts were 0.32 V off, where 0.25 was allowed and predicting no change gives 0.44. That supports a large change's direction, and not its size. The other quantities are unchecked. No measured shift was compared for Sn. No measured shift was compared for Te.", "limits": "There is no silicon channel, gate metal or fixed charge, and the layer was put at the interface by hand. The potentials have no explicit long-range electrostatics. PET-MAD's energies favour large dipoles more than r²SCAN's do, so it probably exaggerates differences between layers. The slab's free faces can set its gap. The melt's height is fixed by an assumed volume for each oxide, which the added thickness mostly repeats.", "note": "This is one small glass. Its step scatters from glass to glass by 0.6 to 1.2 V, depending on the layer, so only the mean of many is a prediction. A state's shares are as the DFT code divides it among the atoms, and another division would give other shares.", "zero_of_the_shifts": "The blank only adds HfO₂ to HfO₂, which should shift nothing, yet its vacuum step lies 0.26 ± 0.05 V from that of the stack with no layer, for an unknown cause. So the zero of these shifts is unsure by about that much, and those from the blank were mostly more negative than the measured ones.", "threshold_shift_of_all_cells_V": {"mean": -0.39, "standard_error": 0.078, "cells": 126, "mean_from_the_stack_with_no_layer": -0.134}, "r2SCAN": {"vacuum_step_hafnia_less_silica_eV": -1.036, "slab_gap_eV": 3.029, "highest_filled_state_shares": {"O": 0.89, "Si": 0.02, "Hf": 0.02, "Te": 0.07, "Sn": 0.0}, "lowest_empty_state_shares": {"O": 0.56, "Si": 0.03, "Hf": 0.03, "Te": 0.03, "Sn": 0.34}, "threshold_shift_V": -0.645, "largest_force_left_eV_per_angstrom": 0.7, "dopants": {"Sn": {"effective_coordination_number": 4.72, "oxygen_bond_angstrom": 2.009, "share_of_its_oxygens_on_Si": 0.28, "share_of_its_oxygens_on_Hf": 0.67}, "Te": {"effective_coordination_number": 3.95, "oxygen_bond_angstrom": 1.991, "share_of_its_oxygens_on_Si": 0.38, "share_of_its_oxygens_on_Hf": 0.44}}, "Si_O_Si_bridges": 41, "oxygens_on_one_Si": 14, "O_O_bonds": 0}, "structure_from_the_learned_potentials": {"cell_angstrom": [10.5, 10.5, 30.0], "elements": "O O Si O O Si O Si Si O O O Si O O O O O O O O O O Si O O O O O Si Si O Si Si O O O O Si O O O O Si Si O Si Si Si O O Si Si O Si O O O Si O O O Si O Si O O Si O O O Si O O Hf O O O Hf O Hf O O O O O O Hf O O Hf O O O O O Hf O Hf O Hf O Hf O Hf Hf O Hf Hf Hf O Hf O O Hf O O Hf O Hf O Hf O O O O O O O O Hf Hf O Hf O O O O Hf O Hf O O O O O O Te O O Te O O O Sn O O Sn Te Sn O O O O Sn O O Te", "tags": "101110010000011110111100011001100101111000100010100000101101001000011010121221211211122112111121122211222212222121212122112212211112111222211212111111111111111111111111", "positions_angstrom": [[6.697, 6.969, 11.167], [4.267, 9.809, 8.901], [3.087, 1.202, 11.861], [0.898, 2.375, 14.912], [1.805, 0.829, 12.794], [1.011, 0.326, 6.854], [6.202, 9.382, 6.98], [9.12, 1.667, 16.414], [4.406, 6.244, 7.322], [1.91, 1.123, 5.752], [3.037, 5.492, 7.713], [6.726, 3.792, 5.293], [10.164, 8.204, 6.741], [1.2, 6.519, 9.998], [10.33, 9.833, 13.735], [3.979, 10.308, 12.111], [8.47, 2.922, 11.899], [7.624, 4.59, 7.711], [2.439, 8.999, 10.438], [6.183, 7.172, 13.756], [3.83, 2.606, 12.16], [2.737, 1.101, 10.269], [8.337, 10.475, 7.971], [10.288, 6.881, 9.282], [7.386, 8.302, 9.019], [1.73, 4.022, 9.456], [7.968, 1.062, 17.374], [5.408, 3.419, 7.574], [9.9, 5.67, 8.276], [3.217, 8.805, 11.847], [5.615, 6.677, 12.341], [10.489, 1.35, 7.559], [3.357, 1.663, 6.279], [1.501, 5.081, 10.69], [8.288, 2.269, 6.639], [0.294, 4.946, 11.811], [2.831, 5.004, 11.587], [1.144, 6.04, 14.144], [7.857, 7.847, 10.499], [9.252, 4.658, 5.789], [2.946, 2.609, 7.56], [0.332, 9.541, 6.128], [8.13, 9.249, 11.319], [2.288, 4.052, 7.888], [7.985, 3.82, 6.321], [8.599, 2.178, 9.275], [7.686, 2.614, 10.574], [4.647, 9.438, 7.36], [2.78, 10.213, 9.413], [0.233, 6.815, 6.106], [1.908, 10.267, 8.078], [6.268, 4.406, 8.564], [8.918, 1.454, 7.877], [4.84, 5.424, 5.956], [10.359, 5.548, 13.293], [10.433, 8.205, 8.355], [4.319, 7.648, 11.925], [6.635, 3.771, 9.996], [7.622, 9.087, 7.634], [9.206, 7.012, 10.445], [4.16, 0.255, 6.507], [5.475, 5.844, 8.531], [1.442, 9.996, 13.725], [4.175, 7.852, 7.113], [10.364, 5.351, 6.744], [8.543, 8.26, 6.581], [1.026, 4.237, 6.887], [3.873, 4.226, 12.547], [6.544, 10.207, 13.328], [4.233, 2.712, 5.363], [6.625, 1.345, 10.876], [5.255, 3.833, 5.978], [0.056, 8.274, 16.329], [6.638, 0.838, 24.647], [6.86, 2.484, 20.588], [6.642, 4.338, 24.657], [1.387, 0.836, 24.648], [8.034, 0.639, 20.664], [2.683, 9.579, 24.279], [9.729, 3.077, 16.855], [6.792, 6.25, 20.524], [9.409, 2.586, 22.888], [5.535, 0.855, 21.074], [2.076, 9.989, 15.186], [3.448, 6.854, 16.196], [9.08, 7.838, 24.7], [6.687, 6.085, 22.695], [4.255, 4.362, 19.507], [3.019, 2.822, 18.988], [6.683, 9.588, 22.69], [1.761, 6.149, 20.542], [0.273, 0.831, 21.019], [2.802, 4.354, 20.941], [0.538, 2.224, 18.931], [6.688, 2.594, 22.693], [0.361, 9.499, 19.024], [1.259, 2.487, 16.935], [1.435, 6.082, 22.695], [2.685, 2.582, 24.281], [6.639, 7.839, 24.649], [6.698, 9.568, 20.596], [5.49, 2.595, 19.05], [7.935, 9.585, 24.274], [4.155, 9.581, 22.888], [0.021, 0.836, 23.174], [7.936, 2.584, 24.278], [5.631, 10.07, 18.823], [7.936, 6.085, 24.28], [2.684, 6.08, 24.283], [0.02, 7.835, 23.174], [3.829, 7.832, 24.705], [4.075, 1.019, 18.852], [3.833, 4.33, 24.707], [8.02, 4.507, 20.733], [5.27, 7.832, 23.178], [0.276, 7.896, 21.086], [4.158, 6.082, 22.895], [9.537, 0.787, 19.313], [1.387, 7.832, 24.65], [0.024, 4.335, 23.178], [0.241, 4.229, 20.889], [1.738, 9.419, 20.62], [9.08, 0.832, 24.699], [9.407, 9.586, 22.882], [8.527, 2.599, 19.391], [3.828, 0.827, 24.701], [1.438, 2.592, 22.694], [8.705, 1.676, 14.824], [5.746, 0.074, 15.863], [0.334, 6.322, 19.103], [4.129, 7.351, 17.961], [5.274, 4.334, 23.182], [8.029, 7.929, 20.823], [1.674, 2.558, 20.557], [5.552, 7.88, 21.038], [4.16, 2.585, 22.894], [1.434, 9.583, 22.691], [9.083, 4.333, 24.701], [5.269, 0.832, 23.175], [8.271, 9.346, 18.73], [1.409, 9.652, 17.028], [1.391, 4.335, 24.656], [5.711, 8.146, 16.803], [9.408, 6.085, 22.891], [7.669, 8.878, 15.388], [2.11, 4.22, 16.794], [3.559, 4.292, 14.114], [9.374, 4.462, 19.329], [2.614, 0.913, 17.391], [8.246, 6.236, 18.939], [9.967, 2.447, 13.566], [10.382, 0.635, 16.888], [2.894, 8.922, 18.242], [5.563, 4.335, 21.053], [2.515, 5.391, 15.344], [3.01, 5.886, 18.889], [9.364, 6.844, 13.386], [6.944, 9.81, 17.265], [5.644, 8.934, 14.81], [9.506, 7.812, 19.425], [5.496, 6.011, 18.943], [5.231, 5.098, 12.293], [9.615, 4.28, 14.016], [2.103, 8.682, 12.985], [9.472, 8.318, 14.695], [2.832, 0.665, 20.375], [2.818, 7.826, 20.734], [6.366, 10.087, 11.483]]}, "structure_after_r2SCAN": {"cell_angstrom": [10.5, 10.5, 30.0], "elements": "O O Si O O Si O Si Si O O O Si O O O O O O O O O O Si O O O O O Si Si O Si Si O O O O Si O O O O Si Si O Si Si Si O O Si Si O Si O O O Si O O O Si O Si O O Si O O O Si O O Hf O O O Hf O Hf O O O O O O Hf O O Hf O O O O O Hf O Hf O Hf O Hf O Hf Hf O Hf Hf Hf O Hf O O Hf O O Hf O Hf O Hf O O O O O O O O Hf Hf O Hf O O O O Hf O Hf O O O O O O Te O O Te O O O Sn O O Sn Te Sn O O O O Sn O O Te", "tags": "101110010000011110111100011001100101111000100010100000101101001000011010121221211211122112111121122211222212222121212122112212211112111222211212111111111111111111111111", "positions_angstrom": [[6.606, 6.966, 11.105], [4.267, 9.809, 8.901], [3.031, 1.222, 11.859], [0.748, 3.176, 14.96], [1.725, 0.928, 12.781], [1.011, 0.326, 6.854], [6.202, 9.382, 6.98], [8.726, 2.013, 16.219], [4.406, 6.244, 7.322], [1.91, 1.123, 5.752], [3.037, 5.492, 7.713], [6.726, 3.792, 5.293], [10.164, 8.204, 6.741], [1.207, 6.539, 9.982], [10.113, 9.974, 13.514], [3.905, 10.312, 12.113], [8.451, 2.904, 11.853], [7.624, 4.59, 7.711], [2.4, 8.997, 10.419], [6.14, 7.276, 13.676], [3.813, 2.609, 12.123], [2.706, 1.097, 10.261], [8.337, 10.475, 7.971], [10.288, 6.881, 9.282], [7.386, 8.302, 9.019], [1.706, 4.031, 9.446], [7.6, 1.312, 17.192], [5.408, 3.419, 7.574], [9.9, 5.67, 8.276], [3.119, 8.823, 11.864], [5.539, 6.695, 12.313], [10.489, 1.35, 7.559], [3.357, 1.663, 6.279], [1.466, 5.093, 10.677], [8.288, 2.269, 6.639], [0.217, 5.013, 11.758], [2.776, 4.988, 11.589], [0.929, 6.086, 14.103], [7.819, 7.816, 10.496], [9.252, 4.658, 5.789], [2.946, 2.609, 7.56], [0.332, 9.541, 6.128], [8.056, 9.227, 11.308], [2.288, 4.052, 7.888], [7.985, 3.82, 6.321], [8.599, 2.178, 9.275], [7.658, 2.601, 10.542], [4.647, 9.438, 7.36], [2.773, 10.209, 9.415], [0.233, 6.815, 6.106], [1.908, 10.267, 8.078], [6.268, 4.406, 8.564], [8.918, 1.454, 7.877], [4.84, 5.424, 5.956], [10.165, 5.742, 13.168], [10.433, 8.205, 8.355], [4.209, 7.646, 11.924], [6.618, 3.768, 9.992], [7.622, 9.087, 7.634], [9.174, 6.988, 10.42], [4.16, 0.255, 6.507], [5.475, 5.844, 8.531], [1.233, 10.086, 13.645], [4.175, 7.852, 7.113], [10.364, 5.351, 6.744], [8.543, 8.26, 6.581], [1.026, 4.237, 6.887], [3.837, 4.218, 12.537], [6.483, 10.232, 13.187], [4.233, 2.712, 5.363], [6.613, 1.323, 10.781], [5.255, 3.833, 5.978], [-0.492, 8.541, 16.188], [5.502, 1.275, 24.578], [5.841, 2.974, 20.52], [5.505, 4.774, 24.588], [0.25, 1.272, 24.579], [6.954, 1.115, 20.667], [1.546, 10.015, 24.21], [9.245, 3.437, 16.727], [5.728, 6.649, 20.46], [8.272, 3.022, 22.819], [4.404, 1.266, 20.954], [1.723, 10.128, 15.154], [3.046, 6.829, 15.938], [7.943, 8.274, 24.631], [5.55, 6.521, 22.627], [3.164, 4.786, 19.313], [2.004, 3.112, 19.041], [5.546, 10.024, 22.621], [0.796, 6.641, 20.468], [-0.814, 1.23, 21.003], [1.695, 4.796, 20.783], [-0.411, 2.501, 18.887], [5.551, 3.031, 22.625], [-0.555, 9.921, 18.881], [0.772, 2.815, 17.086], [0.298, 6.518, 22.627], [1.548, 3.018, 24.213], [5.502, 8.276, 24.58], [5.706, 9.956, 20.535], [4.532, 3.032, 18.974], [6.798, 10.021, 24.205], [3.018, 10.017, 22.819], [-1.116, 1.272, 23.105], [6.799, 3.02, 24.209], [4.835, 10.599, 18.681], [6.799, 6.521, 24.212], [1.547, 6.516, 24.214], [-1.116, 8.271, 23.106], [2.692, 8.268, 24.637], [3.245, 1.411, 19.061], [2.696, 4.767, 24.639], [6.938, 4.89, 20.628], [4.133, 8.269, 23.109], [-0.817, 8.348, 21.028], [3.021, 6.519, 22.826], [8.477, 1.216, 19.318], [0.25, 8.268, 24.582], [-1.113, 4.772, 23.109], [-0.897, 4.608, 20.803], [0.635, 9.91, 20.612], [7.943, 1.269, 24.63], [8.27, 10.022, 22.814], [7.489, 3.004, 19.269], [2.691, 1.263, 24.632], [0.301, 3.028, 22.626], [8.431, 2.039, 14.606], [5.39, 0.346, 15.487], [-0.662, 6.709, 19.062], [3.456, 7.598, 17.645], [4.138, 4.771, 23.113], [6.982, 8.342, 20.763], [0.622, 2.94, 20.538], [4.496, 8.306, 20.915], [3.023, 3.021, 22.826], [0.297, 10.019, 22.623], [7.946, 4.77, 24.633], [4.132, 1.269, 23.107], [7.335, 9.816, 18.782], [0.791, 9.932, 16.907], [0.254, 4.771, 24.587], [5.17, 8.541, 16.729], [8.271, 6.521, 22.823], [7.312, 9.02, 15.339], [2.184, 4.314, 16.987], [3.508, 4.284, 14.095], [8.363, 4.898, 19.248], [1.961, 1.179, 17.467], [7.288, 6.663, 18.951], [9.844, 2.79, 13.529], [10.065, 1.054, 16.434], [2.226, 9.09, 17.994], [4.426, 4.792, 20.951], [2.23, 5.194, 15.239], [2.109, 6.447, 18.858], [9.252, 7.096, 13.169], [6.171, 10.299, 17.188], [5.461, 9.066, 14.639], [8.53, 8.237, 19.373], [4.622, 6.287, 18.783], [5.181, 5.111, 12.28], [9.212, 4.57, 13.784], [1.959, 8.773, 12.961], [9.08, 8.563, 14.48], [1.771, 1.073, 20.446], [1.736, 8.341, 20.748], [6.316, 10.082, 11.364]]}, "run_times": ["melt and quench of 2 cells with the learned potential PET-MAD, 64 runs (168 atoms): 2,907 to 5,144 s each on 4 vCPUs (AMD EPYC).", "r²SCAN relaxation, 128 runs (168 atoms): 144 to 926 s each on 16 vCPUs (AMD EPYC, Intel Xeon).", "HSE06 single point, 4 runs (168 atoms): 432 to 620 s each on 16 vCPUs (AMD EPYC)."]}